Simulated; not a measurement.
{"formula": "BaFe(SeO4)2", "space_group": "P-1", "property": "band gap", "method": {"name": "HSE06, without phonons or spin–orbit coupling", "program": "dft", "known_error": "In our tests on 44 magnetic insulators of 3d metals, HSE06 missed the measured gap, mostly an edge of absorption, by 0.7 eV on average, and was usually too wide."}, "notes": ["The least direct gap is taken within one spin.", "Excitations within a partly filled d shell can absorb light far below this gap.", "Coordinates of k are in the reciprocal axes of the conventional cell.", "The remaining notes are on the crystal's structure and ground state.", "The crystal's structure is within 0.1 Å of space group R-3.", "r²SCAN+U can choose the wrong magnetic order, or give one to a crystal that really has none.", "With a U, an order of the d orbitals can distort a crystal far more than it really does."], "caution": "The crystal's structure or ground state is in some doubt; see the notes after the results.", "structure": {"cell": {"a": 5.038, "b": 5.061, "c": 8.101, "alpha": 108.05, "beta": 90.21, "gamma": 119.64}, "sites": [["Ba", "1a", 0, 0, 0], ["Fe", "1f", 0.5, 0, 0.5], ["Se", "2i", 0.2426, 0.4868, 0.729], ["O", "2i", 0.0949, 0.8609, 0.3303], ["O", "2i", 0.2263, 0.7608, 0.6674], ["O", "2i", 0.3161, 0.6322, 0.9476], ["O", "2i", 0.4676, 0.5615, 0.3317]], "relaxed_in": "r²SCAN+U (U = 2.5 eV on Fe)", "starting_structure": "a calculated one from the Alexandria database"}, "values": {"band_gap_eV": 2.75, "gap_type": "between opposite spins", "valence_top_at": "zone-boundary point k = (0.5, −0.5, 0)", "conduction_bottom_at": "Γ", "least_direct_gap_eV": 2.89, "least_direct_gap_at": "Γ", "sizes_of_the_largest_moments_within_atomic_spheres_μB": {"Fe": 3.52}}, "ground_state": {"method": "r²SCAN+U", "program": "dft", "energy_above_hull_meV_per_atom": 66, "band_gap_eV": 2.09, "magnetic_order": "ferromagnetic", "kind_of_order_is_decided_in_this_method": false}, "notes_on_the_results": {"notes": ["The valence top is in the minority spin, and the conduction bottom in the other.", "The remaining notes are on the crystal's structure and ground state.", "The crystal's relaxation began in space group R-3 with 12 atoms in the primitive cell, and didn't keep that symmetry.", "The magnetic order is undecided, since the lowest states are too close to rank with confidence.", "The gap depends on the order: in r²SCAN+U and on the same k-points, another state, with opposed spins and no net moment, has a gap that is 0.07 eV wider."]}, "run_times": {"this_property": ["HSE06 single point with band energies (12 atoms, 48 k-points, bands at 5 k-points, spin-polarised): 56 s on 16 vCPUs (AMD EPYC)."]}}